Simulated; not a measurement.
{"formula": "PbYbF6", "space_group": "C2/m", "property": "relaxed structure and formation energy", "method": {"name": "r²SCAN", "program": "dft", "known_error": "On oxides and halides in our tests, it missed measured formation enthalpies by 0.07 eV per atom and volumes by 1% on average. Its competing phases and elements may have used any of our builds. Put on one zero, their energies agreed within 0.13 meV per atom in nine of ten, but about one magnetic run in fifty ended in another state."}, "notes": ["A learned potential took the relaxation's first steps, and DFT finished it. No distortion of lower symmetry was looked for, except any that an order of spins or orbitals brings, so the crystal may be unstable against one.", "The values with spin–orbit coupling rest on a further run, with no atom moved and the spins started along c. All the others leave it out. In our tests on four compounds of Pb, formation energies lay 0.12 eV per atom below measured enthalpies on average without the coupling, and 0.03 below with it.", "The hull is built from a list of measured and predicted phases of these elements, in the same method. Most of those were relaxed by a learned potential and then loosely by DFT, which in a few left the potential's cell as it was.", "Without spin–orbit coupling, which lowers free atoms of Tl, Pb, Bi and Po, the cohesive energy is too high.", "A label such as Pb1 counts that element's sites, in the structure's order.", "The formation energy is relative to fcc Pb, fcc Yb and F₂ molecules.", "r²SCAN binds trivalent Yb too weakly, by about 0.6 eV for each Yb atom beyond its usual error, and divalent YbCl₂ by 0.4, in our tests against measurement. It also puts Yb's filled 4f levels too high, which narrows the gap of a compound of divalent Yb or closes it.", "Beside the open 4f shell of trivalent Ce, Eu or Yb, the gap in r²SCAN usually opens at the 4f levels, and was 4 to 8 times too narrow in our tests on five oxides.", "With spin–orbit coupling a gap in r²SCAN is usually too narrow, so it needn't be nearer the real one than the gap without.", "r²SCAN can choose the wrong magnetic order, or give one to a crystal that really has none."], "caution": "Some of these results are doubtful; see the notes after them.", "structure": {"cell": {"a": 10.18, "b": 6.125, "c": 10.651, "beta": 109.58}, "sites": [["Pb", "2a", 0, 0, 0], ["Pb", "2d", 0, 0.5, 0.5], ["Yb", "4i", 0.2449, 0, 0.7543], ["F", "4i", 0.1691, 0, 0.9323], ["F", "4i", 0.3125, 0, 0.5935], ["F", "8j", 0.0989, 0.247, 0.132], ["F", "8j", 0.1037, 0.2473, 0.683]], "relaxed_in": "r²SCAN", "before_relaxation": {"source": "a calculated one from the Open Quantum Materials Database", "space_group": "Fm-3m", "cell": {"a": 8.389}, "sites": [["Pb", "4a", 0, 0, 0], ["Yb", "4b", 0.5, 0.5, 0.5], ["F", "24e", 0.2454, 0, 0]]}}, "values": {"formation_energy_eV_per_atom": -3.09, "energy_above_hull_meV_per_atom": 128, "cohesive_energy_eV_per_atom": 4.35, "band_gap_eV": 0.81, "gap_is_direct": false, "least_direct_gap_eV": 0.95, "density_g_per_cm3": 5.25, "volume_Å3_per_atom": 19.55, "magnetic_order": "ferromagnetic", "kind_of_order_is_decided_in_this_method": false, "net_moment_μB_per_formula_unit": 1.0, "formation_energy_with_spin_orbit_eV_per_atom": -3.061, "band_gap_with_spin_orbit_eV": 0.66, "dimensions_of_bonding": 3, "is_polar": false, "nearest_neighbours_Å": {"Yb–F": 2.05, "Pb–F": 2.08}, "neighbours": {"Pb1": "6 F at 2.08 Å [PbF₆ octahedron, angles 87 to 93°]", "Pb2": "6 F (2 at 2.43 and 4 at 2.44 Å) [PbF₆ octahedron, angles 79 to 101°]", "Yb": "6 F (3 at 2.05, 2 at 2.26 and 1 at 2.27 Å) [YbF₆ octahedron, uneven bonds, angles 85 to 95°]", "F1 and F3": "1 Pb at 2.08 Å and 1 Yb at 2.26 to 2.27 Å", "F2 and F4": "1 Yb at 2.05 Å and 1 Pb at 2.43 to 2.44 Å"}, "lowest_mixture_of_other_formulas": [{"formula": "PbF3", "space_group": "C2/m", "share_of_atoms": 0.5, "formation_energy_eV_per_atom": -2.312, "structure_is_from": "our own calculations"}, {"formula": "YbF3", "space_group": "Pnma", "share_of_atoms": 0.5, "formation_energy_eV_per_atom": -4.123, "structure_is_from": "the Materials Project"}], "energy_above_that_mixture_meV_per_atom": 128}, "notes_on_the_results": {"notes": ["The crystal's relaxation began in space group Fm-3m with 8 atoms in the primitive cell, and didn't keep that symmetry.", "Through its 6 F, each Pb shares corners with 6 Yb. Through its 6 F, Yb shares corners with 6 Pb.", "Another structure of this formula, one built by analogy with a form of CaPbF₆, in space group Fm-3m, lies 34 meV per atom above the crystal.", "The magnetic order is undecided, since the lowest states are too close to rank with confidence.", "The gap depends on the order: in r²SCAN and on the same k-points, another state, with opposed spins and no net moment, has a gap that is 0.13 eV wider.", "The band gap is indirect, from a point near k = (0.14, 0.54, 0.15) to the zone-boundary point k = (0, 0, 0.5). Both edges of the gap belong to the minority spin. The least direct gap within one spin lies at a point near k = (0.15, 0.52, 0.13). Here k is in the reciprocal axes of the conventional cell.", "Spin–orbit coupling changes the gap by at most a third, and on average narrows the direct gaps by under a third of the least one, so the bands are taken not to be inverted by it."]}, "run_times": {"relaxation_and_ground_state": ["The learned potential PET-MAD, first guess at the structure, which DFT may not use (8 atoms): 6 s on 4 vCPUs (AMD EPYC).", "r²SCAN single point, 11 runs (spin-polarised): from 14 s (8 atoms, 128 k-points, light settings) to 1.9 min (16 atoms, 64 k-points, light settings) on 4 vCPUs (Intel Xeon), summing to 7.8 min.", "r²SCAN relaxation (8 atoms, 6×6×6 k-mesh, spin-polarised, 6 steps): 27 s on 4 vCPUs (Intel Xeon).", "r²SCAN relaxation, 5 runs (spin-polarised): from 19 s (8 atoms, 6×6×6 k-mesh, 6 steps) to 3.2 min (32 atoms, 72 k-points, 18 steps) on 16 vCPUs (Intel Xeon), summing to 6.8 min.", "r²SCAN single point, 2 runs (8 atoms, light settings): 6 s (5×5×5 k-mesh) and 10 s (4×4×4 k-mesh, spin-polarised) on 4 vCPUs (Intel Xeon).", "r²SCAN single point, 6 runs (spin-polarised): from 21 s (16 atoms, 256 k-points) to 79 s (32 atoms, 128 k-points) on 16 vCPUs (Intel Xeon), summing to 4.4 min.", "r²SCAN relaxation, 5 runs (spin-polarised): from 60 s (8 atoms, 8×8×8 k-mesh, 5 steps) to 2.1 min (16 atoms, 108 k-points, 6 steps) on 16 vCPUs (Intel Xeon), summing to 6.8 min.", "r²SCAN single point with band energies, 3 runs (16 atoms, spin-polarised): from 17 s (42 k-points, bands at 14 k-points) to 58 s (135 k-points, bands at 152 k-points) on 16 vCPUs (Intel Xeon), summing to 2.1 min.", "r²SCAN+SOC single point with band energies, 2 runs (16 atoms, 42 k-points): 57 s (bands at 14 k-points) and 65 s (with a search for the band edges over many further k-points) on 16 vCPUs (Intel Xeon).", "Together these used 6.5 vCPU-hours."]}}